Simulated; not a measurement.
{"formula": "Tl4Ta2S11", "space_group": "P-1", "property": "orbital make-up of the electronic states", "method": {"name": "r²SCAN+rVV10, with Löwdin's projections of the states", "program": "our DFT code", "known_error": "In our tests on 61 crystals, our DFT code and VASP agreed within 0.05 eV on a centre and 1 point on a share nine times in ten, but another choice of orbitals often changes a share by 10 to 60% of itself, and typically moves a centre by 0.1 eV, or by 0.3 for an early metal's d and 0.7 for a metal's p."}, "notes": ["Our DFT code projects the states on free atoms' orbitals, made orthogonal by Löwdin's method, and our own script averages over energy, so counts and shares are approximate.", "A shell's centre is the mean energy of the middle 80% of its filled states, over all its element's atoms, and its marks are the means around their 10% and 90% points. Its count includes its share of the bonds, so a formally empty shell has one too.", "Energies are from the valence-band top, and states are counted down to −17 eV. A shell may have gaps between its marks, so its centre is a mean and needn't be a level. Weight in a distant band can pull a mark far out, and the centre too.", "The shares of the highest filled and the lowest empty state are means over any states that are degenerate with them. Those within 0.3 eV can differ, since a flatter band nearby can outweigh that state.", "The rest of the states lies in shells that aren't named, such as most elements' outer s, or in no orbital, as between the atoms. Most metals' empty p shells aren't projected on, so their neighbours' counts and shares take in part of that weight.", "These states are calculated without spin–orbit coupling, which would split Ta 5d and Tl 6p.", "The remaining notes are on the crystal's structure and ground state.", "The gap in r²SCAN+rVV10 is typically 20 to 30% too narrow, by our tests."], "structure": {"cell": {"a": 7.716, "b": 8.872, "c": 13.251, "alpha": 73.02, "beta": 88.76, "gamma": 85.9}, "sites": [["Tl", "2i", 0.0035, 0.278, 0.3834], ["Tl", "2i", 0.2494, 0.5902, 0.9169], ["Tl", "2i", 0.2819, 0.0278, 0.9316], ["Tl", "2i", 0.4347, 0.2391, 0.522], ["Ta", "2i", 0.1644, 0.8887, 0.3105], ["Ta", "2i", 0.3824, 0.631, 0.198], ["S", "2i", 0.0295, 0.3208, 0.616], ["S", "2i", 0.0966, 0.9337, 0.7484], ["S", "2i", 0.1028, 0.5589, 0.1532], ["S", "2i", 0.1081, 0.8003, 0.1318], ["S", "2i", 0.1322, 0.1381, 0.1693], ["S", "2i", 0.2296, 0.9593, 0.4571], ["S", "2i", 0.2307, 0.5989, 0.3903], ["S", "2i", 0.3826, 0.5156, 0.685], ["S", "2i", 0.4583, 0.3467, 0.257], ["S", "2i", 0.4666, 0.8675, 0.2465], ["S", "2i", 0.4813, 0.2994, 0.9636]], "relaxed_in": "r²SCAN+rVV10", "starting_structure": "a measured one from the Crystallography Open Database"}, "values": {"filled_shells": {"Tl 6s": {"electrons_per_atom": 1.9, "centre_eV": -4.17, "lower_mark_eV": -6.2, "upper_mark_eV": -1.2}, "Tl 6p": {"electrons_per_atom": 0.9, "centre_eV": null, "lower_mark_eV": null, "upper_mark_eV": -0.9}, "Ta 5d": {"electrons_per_atom": 3.7, "centre_eV": null, "lower_mark_eV": null, "upper_mark_eV": -1.4}, "S 3p": {"electrons_per_atom": 4.4, "centre_eV": -3.04, "lower_mark_eV": -6.2, "upper_mark_eV": -0.6}}, "shares_within_0.3_eV_of_the_valence_band_top_percent": {"S 3p": 83, "Tl 6s": 9, "Tl 6p": 3, "Ta 5d": 3, "the rest": 2}, "shares_within_0.3_eV_of_the_conduction_band_bottom_percent": {"Ta 5d": 48, "S 3p": 32, "Tl 6p": 13, "Tl 6s": 1, "the rest": 6}, "shares_of_the_highest_filled_state_percent": {"S 3p": 81, "Tl 6s": 12, "Ta 5d": 2, "Tl 6p": 2, "the rest": 2}, "shares_of_the_lowest_empty_state_percent": {"Ta 5d": 46, "S 3p": 33, "Tl 6p": 15, "Tl 6s": 1, "the rest": 6}}, "ground_state": {"method": "r²SCAN+rVV10", "program": "our DFT code", "energy_above_hull_meV_per_atom": 0, "magnetic_order": "none"}, "notes_on_the_results": {"notes": ["Part of Tl 6p lies far down, among the s bands, which pull its lower mark down to −13.6 eV, and can pull its centre too, which comes out at −4.92 eV, so neither is given as a value.", "Part of Ta 5d lies far down, among the s bands, which pull its lower mark down to −10.9 eV, and can pull its centre too, which comes out at −3.81 eV, so neither is given as a value."]}, "run_times": {"this_property": ["Our DFT code, r²SCAN+rVV10 single point with density of states (34 atoms, 36 k-points, 280-point k-mesh for the density of states): 3.3 min on 16 vCPUs (AMD EPYC)."]}}